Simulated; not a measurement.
{"material": "amorphous InGaZnO₄", "defect": "Te in place of Ga", "method": "These results are calculated by density functional theory, in the hybrid HSE06 unless a key names another functional. The film is modelled by 6 periodic cells, with no surface, which were chosen from 8 for a low energy and a wide gap. First the learned potential PET-MAD-S 1.6 quenched them from the melt at about 60 K/ps, with springs to keep hot anions from pairing. r²SCAN then aged each by keeping whichever of over 100 local disturbances lowered it, and r²SCAN+rVV10 relaxed it to zero stress. Plain r²SCAN then relaxed its atoms once more. Each site is a random Ga atom of a cell. The film only relaxes about the defect, and isn't melted or annealed with it, so an impurity that was there during growth may be bonded otherwise. Our plane-wave PAW DFT code relaxed each charge at fixed volume and spin, first in r²SCAN (500 eV) from distorted starts and from the neighbouring charges' structures, and then in HSE06 (450 eV) from the best of those, at the k-point (¼, ¼, ¼), with Γ too for the band edges. Spin–orbit coupling and zero-point motion are left out. Charged cells have Kumagai and Oba's correction, and vertical levels that of Gake et al., both in our own code, with the film's dielectric constants from perturbation theory in r²SCAN, at Γ in one to three of its cells.", "known_error": "In our tests, mostly on vacancies, H and main-group guests in oxides and nitrides, a site's thermodynamic level in HSE06 moved by 0.05 eV in VASP at the same structures (root mean square), by 0.2 in a cell four times as large, and by 0.2 with 60% more starts, which moved a mean of six sites by 0.1. Most hardly moved, and a few by 1 eV or more. Those starts moved HSE06's vertical levels by 0.4 eV, and formation energies in both HSE06 and r²SCAN by 0.2, apart from two sites in Si₃N₄. Where we compared them, HSE06's gaps of such cells lay from about 1.5 eV under measured ones (SiO₂ and AlN) to about 1 over (Nb₂O₅), so whether a level near an edge is in a real film's gap isn't settled.", "check_against_measurements": "In HSE06, eleven vertical levels in amorphous oxides were 0.9 eV from measured absorption, photoemission and detrapping energies (root mean square), which misses our bar of 0.6, though an absorption also has the attraction that these leave out. The error in a change was 1.2 eV, against 2.1 for predicting none. HSE06's thermodynamic levels in two silicate glasses failed against redox potentials in melts: under 80% of pairs were in order, and changes were worse than predicting none. A melt compensates each charge and these cells don't, and the errors follow the defect's charge, by about 1 eV for each unit.", "definitions": "A level is the Fermi level at which two relaxed charges are equal in energy, whatever barrier lies between them. A vertical level keeps the atoms of its first charge, and has no attraction between electron and hole. Each method's edges are its own highest filled and lowest empty levels of the same cell with nothing added. They can be tail states, and they and the film's own traps can lie on the miscoordinated atoms that a fast quench leaves. U is the level at which a charge gains an electron less that at which it loses one. It is given only at sites where every carrier is on or beside the defect, and the spin on the Te changes in both steps with no bond between anions made or broken, so its mean needn't be the difference of the mean levels. A carrier counts as spread if under about half of it lies in a sphere of 15 atoms' volume. So small a cell can't hold a shallow, hydrogen-like state. A state with no unpaired electron is spin-restricted. Each method has its own state of each charge, which is the lowest that it found, except that one with a spread carrier has to be 0.7 eV lower to count, and one with a carrier trapped elsewhere 0.5 eV. Charges that weren't tried can be lower, as the film itself can trap further carriers. A bond is any contact within 0.45 Å of the covalent radii's sum that no third atom bridges at over 80°. Formation energies have the Fermi level at the method's own valence edge, and exchange atoms with trigonal Te and α-Ga. They leave out what the glass itself gained, where undoing the defect shows a gain. If the Te held all the change, its formal valence would be the charge plus 3. An atom's spin or share is that in its Voronoi cell.", "charges_tried": ["+3", "+2", "+1", "0"], "site": "5 of 6", "place_angstrom": [0.6, 0.94, 1.08], "bonds_of_the_Ga_that_was_there_in_r2scan": "O at 1.80, O at 1.83, O at 1.88, O at 1.89 Å", "the_host_cells_atoms_by_number_of_bonds_in_r2scan": {"Ga": {"4": 8, "5": 6, "6": 1}, "In": {"5": 9, "6": 6}, "O": {"3": 26, "4": 33, "5": 1}, "Zn": {"4": 9, "5": 6}}, "structure_before_relaxing_made_from_the_r2scan_host": {"lattice_angstrom": [[10.6, -0.059, 0.395], [-0.066, 11.175, 0.141], [0.393, 0.138, 10.858]], "positions_angstrom": {"Ga1": [1.38, 1.58, 4.5], "Ga2": [7.53, 7.0, 7.79], "Ga3": [9.62, 3.79, 11.62], "Ga4": [6.83, 8.03, 1.94], "Ga5": [9.24, 5.79, 5.77], "Ga6": [1.79, 3.6, 10.09], "Ga7": [7.7, 9.01, 9.91], "Ga8": [8.9, 9.95, 2.84], "Ga9": [10.63, 9.94, 10.48], "Ga10": [6.16, 10.02, 4.34], "Ga11": [10.18, 0.3, 7.82], "Ga12": [4.55, 5.73, 8.02], "Ga13": [3.79, 7.86, 2.95], "Ga14": [2.96, 10.73, 3.1], "In15": [4.74, 8.88, 8.29], "In16": [4.04, 1.18, 6.01], "In17": [5.61, 6.95, 5.17], "In18": [6.97, 5.19, 2.85], "In19": [2.23, 6.42, 6.03], "In20": [8.05, 1.34, 9.71], "In21": [6.56, 4.03, 5.97], "In22": [4.73, 2.64, 8.94], "In23": [10.04, 5.07, 8.82], "In24": [2.7, 0.05, 8.93], "In25": [8.59, 1.82, 3.44], "In26": [10.65, 8.45, 7.77], "In27": [0.81, 7.82, 3.64], "In28": [9.82, 7.12, 0.9], "In29": [0.23, 4.5, 3.02], "O30": [0.6, 2.84, 11.37], "O31": [8.21, 6.08, 9.19], "O32": [2.21, 4.14, 2.46], "O33": [0.51, 6.43, 2.05], "O34": [2.48, 11.25, 4.87], "O35": [0.88, 3.6, 8.49], "O36": [1.32, 8.24, 10.39], "O37": [10.33, 5.34, 10.89], "O38": [8.12, 6.76, 2.06], "O39": [5.58, 7.15, 3.04], "O40": [2.74, 2.77, 5.14], "O41": [0.54, 1.57, 6.31], "O42": [2.83, 6.67, 3.99], "O43": [5.39, 4.55, 9.18], "O44": [3.86, 10.44, 7.25], "O45": [8.47, 1.33, 7.61], "O46": [1.84, 1.09, 2.49], "O47": [6.68, 8.7, 5.5], "O48": [3.15, 2.37, 10.46], "O49": [8.86, 3.96, 2.55], "O50": [7.97, 11.05, 4.67], "O51": [1.2, -0.35, -0.07], "O52": [6.78, 8.56, 8.34], "O53": [3.13, 1.77, 7.86], "O54": [9.65, 8.81, 4.06], "O55": [5.58, 0.54, 4.77], "O56": [8.51, 3.34, 10.25], "O57": [6.19, 5.92, 7.02], "O58": [2.16, 9.14, 2.52], "O59": [5.65, 2.38, 6.96], "O60": [4.06, 10.01, 10.06], "O61": [4.07, 7.58, 6.56], "O62": [4.29, 9.35, 4.07], "O63": [10.51, 2.56, 4.36], "O64": [3.48, 7.29, 1.2], "O65": [7.12, 10.67, 10.28], "O66": [7.86, 2.65, 5.19], "O67": [10.95, 5.73, 5.14], "O68": [5.98, 4.92, 0.96], "O69": [9.68, 0.44, 2.34], "O70": [9.35, 9.18, 1.2], "O71": [4.34, 11.2, 1.99], "O72": [1.4, 8.38, 5.66], "O73": [4.21, 7.08, 9.25], "O74": [0.95, 6.62, 7.83], "O75": [9.0, 7.33, 6.73], "O76": [7.11, 1.85, 1.99], "O77": [5.32, 4.84, 4.45], "O78": [6.61, 8.07, 11.09], "O79": [1.01, 10.21, 8.31], "O80": [9.51, 10.02, 7.08], "O81": [9.87, 11.61, 9.85], "O82": [7.02, 9.69, 2.68], "O83": [9.47, 8.56, 9.65], "O84": [2.6, 5.19, 10.42], "O85": [4.55, 2.83, 2.53], "O86": [6.02, 1.85, 10.33], "O87": [9.13, 4.42, 7.02], "O88": [7.72, 5.6, 4.8], "O89": [3.25, 4.88, 7.04], "Zn90": [2.38, 8.95, 0.52], "Zn91": [7.26, 0.97, 6.08], "Zn92": [7.14, 4.77, 10.0], "Zn93": [3.66, 4.05, 3.83], "Zn94": [3.07, 9.4, 5.75], "Zn95": [8.57, 9.28, 5.63], "Zn96": [1.99, 3.18, 6.99], "Zn97": [5.28, 6.62, 10.97], "Zn98": [5.12, -0.26, 0.12], "Zn99": [5.55, 1.21, 2.92], "Zn100": [2.28, 5.76, 1.36], "Zn101": [5.82, 2.95, 1.01], "Zn102": [2.97, 2.49, 1.53], "Zn103": [9.54, 2.65, 6.36], "Zn104": [2.14, 6.77, 9.43], "Te105": [0.6, 0.94, 1.08]}}, "gap_in_hse06_ev": 2.5, "gap_in_r2scan_ev": 1.34, "levels": [{"charges": "+3/+2", "above_valence_edge_in_hse06_ev": 2.23, "below_conduction_edge_in_hse06_ev": 0.27, "above_valence_edge_in_r2scan_ev": 1.21}, {"charges": "+2/+1", "above_valence_edge_in_hse06_ev": 0.81, "below_conduction_edge_in_hse06_ev": 1.69, "above_valence_edge_in_r2scan_ev": 0.08}, {"charges": "+1/0", "above_valence_edge_in_hse06_ev": null, "below_conduction_edge_in_hse06_ev": null, "notes_on_hse06": ["Here there is no value, as a carrier is spread over the cell at charge 0."]}, {"charges": "+3/+1", "above_valence_edge_in_hse06_ev": 1.52, "below_conduction_edge_in_hse06_ev": 0.98, "above_valence_edge_in_r2scan_ev": 0.65}], "vertical_levels": [{"from_charge": "+2", "to_charge": "+3", "above_valence_edge_in_hse06_ev": 0.3, "below_conduction_edge_in_hse06_ev": 2.2}, {"from_charge": "+2", "to_charge": "+1", "above_valence_edge_in_hse06_ev": 2.38, "below_conduction_edge_in_hse06_ev": 0.13}, {"from_charge": "+1", "to_charge": "+2", "above_valence_edge_in_hse06_ev": -0.29, "below_conduction_edge_in_hse06_ev": 2.79, "notes_on_hse06": ["Here it lies within the valence band."]}], "u_by_charge_in_hse06_ev": {"+2": -1.42}, "states_in_hse06": [{"charge": "+3", "unpaired_electrons": 0, "lowest_of_the_charges_tried_at_fermi_levels": "below 1.52 eV", "formation_energy_in_r2scan_ev": 1.32, "correction_included_in_hse06_ev": 1.56, "bonds_of_the_added_Te": "O at 1.89, O at 1.91, O at 1.91, O at 1.92, O at 1.94, O at 2.00 Å", "unpaired_electrons_tried_in_either_method": [0], "starts": {"HSE06": 1, "r²SCAN": 11}, "largest_force_ev_per_angstrom": 0.017, "relaxed_positions_of_atoms_that_moved_over_0.15_angstrom": {"Ga3": [9.34, 3.89, 11.76], "Ga6": [1.47, 3.73, 10.17], "Ga8": [8.96, 9.82, 2.74], "Ga9": [10.69, 9.73, 10.49], "Ga11": [10.29, 0.3, 7.62], "In20": [8.18, 1.33, 10.02], "In22": [5.06, 2.56, 8.71], "In28": [9.85, 6.99, 1.01], "O30": [0.34, 2.96, 11.63], "O34": [2.41, 11.29, 4.71], "O41": [0.63, 1.71, 6.35], "O45": [8.69, 1.2, 7.93], "O46": [1.68, 1.01, 2.21], "O48": [2.33, 2.01, 10.58], "O49": [8.74, 4.03, 2.69], "O50": [7.9, 11.15, 4.83], "O51": [1.25, -0.64, 0.05], "O53": [3.31, 1.81, 7.91], "O55": [5.44, 0.57, 4.53], "O59": [5.85, 2.25, 6.82], "O65": [7.23, 10.71, 10.42], "O66": [8.03, 2.67, 5.31], "O70": [9.29, 9.05, 1.11], "O71": [4.22, 11.21, 1.86], "O79": [0.85, 10.49, 8.41], "O80": [9.83, 10.08, 6.73], "O81": [10.14, 11.87, 10.73], "O83": [9.43, 8.82, 9.42], "O85": [4.53, 2.83, 2.37], "Zn90": [2.42, 8.8, 0.49], "Zn91": [7.46, 1.02, 6.3], "Zn96": [2.1, 3.22, 7.1], "Zn99": [5.54, 1.18, 2.7], "Zn103": [9.69, 2.81, 6.39], "Te105": [0.48, 0.95, 0.73]}}, {"charge": "+2", "unpaired_electrons": 1, "carriers": "on or beside the defect", "formation_energy_in_r2scan_ev": 2.53, "correction_included_in_hse06_ev": 0.78, "bonds_of_the_added_Te": "O at 1.87, O at 1.93, O at 2.00, O at 2.01, O at 2.06 Å", "atoms_with_most_spin": [{"atom": "Te105", "spin": 0.25}, {"atom": "O30", "spin": 0.18, "from_the_added_atom_angstrom": 2.1, "bonds": "Ga at 1.90, Ga at 1.97, Te at 2.06 Å"}, {"atom": "O51", "spin": 0.12, "from_the_added_atom_angstrom": 1.9, "bonds": "Te at 1.93, Ga at 2.03, Zn at 2.14, In at 2.26 Å"}, {"atom": "O81", "spin": 0.12, "from_the_added_atom_angstrom": 2.0, "bonds": "Te at 2.01, Ga at 2.06, In at 2.18 Å"}], "unpaired_electrons_tried_in_either_method": [1], "starts": {"HSE06": 2, "r²SCAN": 18}, "largest_force_ev_per_angstrom": 0.038, "relaxed_positions_of_atoms_that_moved_over_0.15_angstrom": {"Ga3": [9.52, 4.0, 11.68], "Ga6": [1.79, 3.75, 10.09], "Ga11": [10.24, 0.26, 7.57], "In20": [8.16, 1.35, 9.91], "In24": [2.73, -0.05, 8.77], "O30": [0.57, 3.16, 11.51], "O34": [2.47, 11.34, 4.7], "O45": [8.65, 1.23, 7.81], "O46": [1.82, 1.05, 2.17], "O50": [8.12, 11.08, 4.56], "O51": [1.35, -0.57, -0.09], "O66": [7.96, 2.61, 5.3], "O69": [9.86, 0.43, 2.39], "O79": [0.79, 10.44, 8.35], "O80": [9.6, 9.99, 6.85], "O81": [10.04, 11.78, 10.67], "O83": [9.43, 8.7, 9.55], "Zn103": [9.56, 2.7, 6.5], "Te105": [0.5, 0.98, 0.67]}}, {"charge": "+1", "unpaired_electrons": 0, "carriers": "on or beside the defect", "lowest_of_the_charges_tried_at_fermi_levels": "above 1.52 eV", "formation_energy_in_r2scan_ev": 2.61, "correction_included_in_hse06_ev": 0.27, "bonds_of_the_added_Te": "O at 1.89, O at 1.90, O at 1.93, O at 2.30 Å", "other_minima": [{"uncorrected_energy_over_this_in_hse06_ev": 0.4, "unpaired_electrons": 0}], "unpaired_electrons_tried_in_either_method": [0, 2], "starts": {"HSE06": 2, "r²SCAN": 28}, "largest_force_ev_per_angstrom": 0.023, "relaxed_positions_of_atoms_that_moved_over_0.15_angstrom": {"Ga1": [1.35, 1.63, 4.77], "Ga3": [9.57, 4.02, 11.7], "Ga6": [1.78, 3.9, 10.23], "Ga9": [10.61, 9.78, 10.44], "Ga10": [6.0, 9.89, 4.32], "Ga14": [2.87, 10.78, 2.94], "In15": [4.79, 8.87, 8.14], "In24": [2.73, -0.12, 8.73], "O30": [0.69, 3.47, 11.76], "O32": [2.37, 4.21, 2.56], "O34": [2.44, 11.36, 4.68], "O35": [0.89, 3.69, 8.65], "O37": [10.23, 5.51, 10.86], "O40": [2.79, 2.75, 5.29], "O41": [0.51, 1.61, 6.47], "O46": [1.86, 1.06, 2.02], "O48": [3.09, 2.59, 10.51], "O50": [8.31, 11.12, 4.5], "O51": [1.3, -0.56, -0.15], "O55": [5.75, 0.45, 4.84], "O59": [5.57, 2.51, 7.01], "O69": [9.85, 0.48, 2.19], "O76": [7.21, 1.72, 1.99], "O84": [2.66, 5.43, 10.48], "O85": [4.63, 2.68, 2.64], "Zn91": [7.48, 0.81, 5.98], "Zn93": [3.74, 3.94, 3.93], "Zn96": [2.07, 3.22, 7.18], "Zn99": [5.66, 1.05, 2.89], "Zn100": [2.35, 5.83, 1.47], "Zn101": [5.92, 2.91, 1.11], "Zn102": [3.08, 2.63, 1.55], "Te105": [0.6, 1.08, 0.59]}}, {"charge": "0", "unpaired_electrons": 1, "carriers": "some spread over the cell", "bonds_of_the_added_Te": "O at 1.89, O at 1.90, O at 1.93, O at 2.30 Å", "atoms_with_most_spin": [{"atom": "In16", "spin": 0.03, "from_the_added_atom_angstrom": 6.3, "bonds": "O at 2.13, O at 2.15, O at 2.19, O at 2.20, O at 2.21, O at 2.49 Å"}], "other_minima": [{"uncorrected_energy_over_this_in_hse06_ev": 0.39, "unpaired_electrons": 1}], "unpaired_electrons_tried_in_either_method": [1], "starts": {"HSE06": 3, "r²SCAN": 18}, "largest_force_ev_per_angstrom": 0.026, "relaxed_positions_of_atoms_that_moved_over_0.15_angstrom": {"Ga1": [1.34, 1.62, 4.77], "Ga3": [9.56, 4.03, 11.7], "Ga6": [1.78, 3.9, 10.23], "Ga9": [10.61, 9.78, 10.44], "Ga10": [5.99, 9.89, 4.31], "Ga14": [2.86, 10.78, 2.93], "In15": [4.78, 8.86, 8.13], "In24": [2.73, -0.12, 8.72], "O30": [0.68, 3.48, 11.76], "O32": [2.37, 4.21, 2.56], "O34": [2.41, 11.35, 4.67], "O35": [0.88, 3.69, 8.65], "O37": [10.22, 5.51, 10.86], "O40": [2.78, 2.75, 5.28], "O41": [0.51, 1.6, 6.46], "O46": [1.85, 1.06, 2.0], "O48": [3.09, 2.6, 10.51], "O50": [8.33, 11.12, 4.49], "O51": [1.3, -0.57, -0.15], "O55": [5.75, 0.45, 4.83], "O69": [9.85, 0.48, 2.17], "O76": [7.21, 1.72, 1.98], "O84": [2.65, 5.43, 10.47], "O85": [4.63, 2.69, 2.63], "Zn91": [7.46, 0.81, 5.98], "Zn93": [3.73, 3.94, 3.93], "Zn96": [2.06, 3.22, 7.18], "Zn99": [5.65, 1.05, 2.89], "Zn102": [3.07, 2.63, 1.55], "Te105": [0.6, 1.08, 0.57]}}]}